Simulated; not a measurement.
{"formula": "Ti6O", "space_group": "P-31c", "property": "phonon spectrum", "method": {"name": "harmonic phonons by finite displacements in r²SCAN", "program": "The DFT code for the forces and phonopy 4.13 for the interpolation, with our own scripts for the force constants and sums", "known_error": "In our tests on crystals that r²SCAN makes metals without moments, the entropy at 298 K was typically 2% from the measured one and at worst 13% too low (13 crystals), the highest optical frequency at Γ, without any longitudinal shift, typically 4% and at worst 14% (14), and the zone's boundary wasn't tested."}, "notes": ["The force constants are from frozen waves at 4 distinct wavevectors, on a superlattice that is at least 10 Å across.", "The electrons are smeared by 0.15 eV, which weakens any anomaly that comes from the Fermi surface.", "The sums over the modes are given whether or not the crystal survives to each temperature, and leave out anharmonicity, thermal expansion and the electrons' part.", "The k-points can move a metal's low modes far: in our tests a denser mesh raised one by half in one metal, and made a large imaginary one real in another.", "An instability that the Fermi surface causes between the calculated wavevectors could be missed, as could a weak one to a uniform strain.", "The Debye temperature is that of a Debye spectrum with the same mean frequency, and can lie far from the usual one, which rests on the sound waves.", "The dispersion's lines are in the reciprocal axes of the conventional cell, and run from Γ up to the wave that doubles the primitive cell. A point with * is interpolated, which is least sure for the lowest branches, and can make a real mode imaginary."], "values": {"has_imaginary_modes": false, "highest_frequency_cm-1": 511, "optical_frequencies_at_gamma_cm-1": [118, 118, 122, 122, 122, 122, 170, 170, 184, 184, 192, 192, 206, 206, 216, 239, 242, 250, 255, 255, 255, 263, 265, 265, 281, 283, 283, 284, 284, 303, 311, 349, 357, 489, 489, 489, 489, 508, 511], "frequencies_at_zone_boundary_cm-1": {"A": [69, 69, 69, 69, 130, 130, 132, 132, 132, 132, 168, 168, 168, 168, 207, 207, 207, 207, 243, 243, 253, 253, 263, 263, 263, 263, 270, 270, 275, 275, 275, 275, 310, 310, 352, 352, 490, 490, 490, 490, 510, 510], "M": [111, 130, 135, 137, 137, 143, 145, 169, 171, 176, 185, 186, 192, 201, 210, 211, 215, 223, 231, 233, 242, 247, 251, 252, 257, 263, 264, 266, 269, 280, 282, 288, 292, 294, 327, 332, 484, 486, 488, 488, 504, 505], "L": [113, 113, 134, 134, 140, 140, 160, 160, 185, 185, 194, 194, 199, 199, 204, 204, 226, 226, 226, 226, 239, 239, 250, 250, 255, 255, 263, 263, 273, 273, 282, 282, 292, 292, 326, 326, 485, 485, 488, 488, 505, 505]}, "dispersion_cm-1": {"(ζ, 0, 0)": {"ζ = 0": [0, 0, 0, 118, 118, 122, 122, 122, 122, 170, 170, 184, 184, 192, 192, 206, 206, 216, 239, 242, 250, 255, 255, 255, 263, 265, 265, 281, 283, 283, 284, 284, 303, 311, 349, 357, 489, 489, 489, 489, 508, 511], "ζ = 1/4*": [64, 75, 99, 128, 133, 145, 150, 157, 162, 173, 175, 178, 180, 185, 189, 211, 211, 225, 231, 232, 238, 248, 255, 255, 264, 265, 267, 269, 270, 284, 286, 291, 299, 305, 340, 345, 486, 487, 488, 488, 506, 508], "ζ = 1/2": [111, 130, 135, 137, 137, 143, 145, 169, 171, 176, 185, 186, 192, 201, 210, 211, 215, 223, 231, 233, 242, 247, 251, 252, 257, 263, 264, 266, 269, 280, 282, 288, 292, 294, 327, 332, 484, 486, 488, 488, 504, 505]}, "(ζ, ζ, 0)": {"ζ = 0": [0, 0, 0, 118, 118, 122, 122, 122, 122, 170, 170, 184, 184, 192, 192, 206, 206, 216, 239, 242, 250, 255, 255, 255, 263, 265, 265, 281, 283, 283, 284, 284, 303, 311, 349, 357, 489, 489, 489, 489, 508, 511], "ζ = 1/3*": [109, 109, 124, 151, 151, 162, 162, 163, 182, 184, 185, 185, 194, 204, 204, 214, 218, 218, 222, 238, 238, 248, 248, 250, 257, 267, 268, 268, 268, 279, 279, 289, 289, 292, 324, 324, 484, 486, 486, 488, 504, 504], "ζ = 1/2": [111, 130, 135, 137, 137, 143, 145, 169, 171, 176, 185, 186, 192, 201, 210, 211, 215, 223, 231, 233, 242, 247, 251, 252, 257, 263, 264, 266, 269, 280, 282, 288, 292, 294, 327, 332, 484, 486, 488, 488, 504, 505]}, "(0, 0, ζ)": {"ζ = 0": [0, 0, 0, 118, 118, 122, 122, 122, 122, 170, 170, 184, 184, 192, 192, 206, 206, 216, 239, 242, 250, 255, 255, 255, 263, 265, 265, 281, 283, 283, 284, 284, 303, 311, 349, 357, 489, 489, 489, 489, 508, 511], "ζ = 1/4*": [36, 36, 65, 99, 99, 124, 124, 133, 133, 165, 165, 182, 182, 186, 195, 195, 210, 210, 240, 247, 249, 256, 256, 260, 260, 265, 265, 278, 279, 279, 281, 281, 305, 312, 350, 356, 489, 489, 489, 489, 509, 511], "ζ = 1/2": [69, 69, 69, 69, 130, 130, 132, 132, 132, 132, 168, 168, 168, 168, 207, 207, 207, 207, 243, 243, 253, 253, 263, 263, 263, 263, 270, 270, 275, 275, 275, 275, 310, 310, 352, 352, 490, 490, 490, 490, 510, 510]}}, "density_of_states": {"bin_width_cm-1": 40, "percent_of_modes": [0, 1, 5, 11, 16, 16, 21, 10, 5, 0, 0, 0, 14]}, "mean_frequency_cm-1": 257, "mean_frequency_by_element_cm-1": {"Ti": 224, "O": 455}, "debye_temperature_of_the_mean_frequency_K": 494, "widest_gap_cm-1": 126, "branch_groups": [{"branches": 34, "range_cm-1": [0, 312], "kinetic_energy_percent": {"Ti": 98}}, {"branches": 2, "range_cm-1": [319, 357], "kinetic_energy_percent": {"Ti": 100}}, {"branches": 4, "range_cm-1": [483, 490], "kinetic_energy_percent": {"O": 85, "Ti": 15}}, {"branches": 2, "range_cm-1": [504, 511], "kinetic_energy_percent": {"O": 88, "Ti": 12}}], "zero_point_energy_meV_per_atom": 47.9, "vibrational_free_energy_meV_per_atom": {"50 K": 48, "100 K": 46, "200 K": 35, "298 K": 15, "600 K": -87, "1000 K": -279}, "vibrational_entropy_J_per_K_mol_atoms": {"50 K": 1.0, "100 K": 5.3, "200 K": 15.6, "298 K": 23.7, "600 K": 39.8, "1000 K": 52.2}, "isochoric_heat_capacity_J_per_K_mol_atoms": {"50 K": 2.8, "100 K": 10.4, "200 K": 18.7, "298 K": 21.7, "600 K": 24.0, "1000 K": 24.6}, "isochoric_specific_heat_at_298_K_J_per_g_K": 0.5, "mean_on_site_force_constant_N_per_m": {"Ti": 158, "O": 204}, "rms_displacement_along_one_axis_at_298_K_Å": {"Ti": 0.072, "O": 0.07}, "rms_displacement_along_one_axis_at_0_K_Å": {"Ti": 0.042, "O": 0.051}, "rms_displacement_by_axis_at_298_K_Å": {"Ti": {"c": 0.068, "perpendicular to c": 0.074}, "O": {"c": 0.065, "perpendicular to c": 0.072}}}, "structure": {"cell": {"a": 5.103, "c": 9.444}, "sites": [["Ti", "12i", -0.005, 0.3317, 0.619], ["O", "2c", "1/3", "2/3", 0.25]], "relaxed_in": "r²SCAN", "starting_structure": "a measured one from the Crystallography Open Database"}, "ground_state": {"method": "r²SCAN", "program": "dft", "energy_above_hull_meV_per_atom": 0, "magnetic_order": "none"}, "notes_on_the_results": {"notes": ["The zone's boundary is listed only where a wave doubles the cell. The softest mode there has 95% of its kinetic energy on Ti, and moves the atoms mostly perpendicular to c."]}, "run_times": {"this_property": ["r²SCAN single point (14 atoms, 256 k-points): 9 s on 4 vCPUs (AMD EPYC).", "r²SCAN single point, 35 runs: from 24 s (14 atoms, 256 k-points) to 94 s (28 atoms, 128 k-points) on 16 vCPUs, summing to 32 min.", "phonopy, phonon spectrum and thermal properties from given force constants (14 atoms): 2 s on 4 vCPUs (Intel Xeon).", "phonopy, phonon density of states from given force constants (14 atoms): 2 s on 4 vCPUs (Intel Xeon).", "phonopy, phonon dispersion from given force constants (14 atoms): 2 s on 4 vCPUs (Intel Xeon).", "Together these used 8.6 vCPU-hours."]}}